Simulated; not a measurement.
{"material": "amorphous SiO₂/largely crystalline HfO₂ with an oxide layer of 75% Ta and 25% B", "family": "dipole layers between amorphous silica and largely crystalline hafnia", "design": {"dopant": "Ta", "codopant": "B", "share": 25}, "added_cations_1e14_per_cm2": {"B": 1.81, "Ta": 5.44}, "method": "Learned potentials made this structure. NEP89 quenched the two films, and PET-MAD relaxed them, and then, with every mass set to 25 u, melted the middle of the stack at 5000 K, held it at 3200 K for 4.5 ps, cooled it to 1400 K in 9 ps and then to 100 K, and relaxed it. r²SCAN at 500 eV (PAW, Γ point, dipole correction) then relaxed it for up to 12 steps, towards 0.12 eV/Å. Atoms tagged 0 stayed where the potentials put them, and those tagged 2 moved as one body. The undoped stacks' and crystalline oxides' values were calculated beforehand in the DFT code, with the same PAW files. A threshold shift is the vacuum step of a blank, which is the same stack with a layer of HfO₂, less this stack's.", "check_against_measurements": "This method missed its check: for six elements, differences between mean shifts were 0.32 V off, where 0.25 was allowed and predicting no change gives 0.44. That supports a large change's direction, and not its size. The other quantities are unchecked.", "limits": "There is no silicon channel, gate metal or fixed charge, and the layer was put at the interface by hand. The potentials have no explicit long-range electrostatics. PET-MAD's energies favour large dipoles more than r²SCAN's do, so it probably exaggerates differences between layers. The slab's free faces can set its gap. The melt's height is fixed by an assumed volume for each oxide, which the added thickness mostly repeats.", "note": "This is one small glass. Its step scatters from glass to glass by 0.6 to 1.2 V, depending on the layer, so only the mean of many is a prediction. A state's shares are as the DFT code divides it among the atoms, and another division would give other shares.", "zero_of_the_shifts": "The blank only adds HfO₂ to HfO₂, which should shift nothing, yet its vacuum step lies 0.26 ± 0.05 V from that of the stack with no layer, for an unknown cause. So the zero of these shifts is unsure by about that much, and those from the blank were mostly more negative than the measured ones. This layer's mean shift is negative from the blank and positive from the stack with no layer, so the calculation doesn't show which way it moves a threshold.", "threshold_shift_of_all_cells_V": {"mean": -0.189, "standard_error": 0.071, "cells": 127, "mean_from_the_stack_with_no_layer": 0.075}, "r2SCAN": {"vacuum_step_hafnia_less_silica_eV": -2.063, "slab_gap_eV": 2.84, "highest_filled_state_shares": {"O": 0.95, "Si": 0.05, "Hf": 0.0, "Ta": 0.0, "B": 0.0}, "lowest_empty_state_shares": {"O": 0.36, "Si": 0.02, "Hf": 0.04, "Ta": 0.58, "B": 0.0}, "threshold_shift_V": 0.272, "largest_force_left_eV_per_angstrom": 0.115, "dopants": {"B": {"effective_coordination_number": 2.68, "oxygen_bond_angstrom": 1.371, "share_of_its_oxygens_on_Si": 0.0, "share_of_its_oxygens_on_Hf": 0.67}, "Ta": {"effective_coordination_number": 4.44, "oxygen_bond_angstrom": 1.903, "share_of_its_oxygens_on_Si": 0.31, "share_of_its_oxygens_on_Hf": 0.58}}, "Si_O_Si_bridges": 44, "oxygens_on_one_Si": 9, "O_O_bonds": 0}, "structure_from_the_learned_potentials": {"cell_angstrom": [10.5, 10.5, 30.0], "elements": "O O Si O Si O Si O O O O Si O Si O O Si O O O O O O Si O O O O Si O O O Si Si Si O O Si O O Si O Si O O Si Si O O Si O Si Si O Si Si O O O O O O O O O O O Si O O Si Si Hf O O Hf O Hf Hf O O O O O O Hf O Hf O O O O O Hf Hf O Hf Hf O O Hf Hf O O Hf Hf Hf O O Hf O Hf O O O O O O Hf Hf O O O Hf O Hf O O O O O O O O O O O O Hf O O O Hf Hf O Ta O O O O B O O O O O O O B Ta Ta O O Ta O Ta O O O Ta", "tags": "11100011000100101010111111001111011110100100110001010000101110011011010122222211221222221121222212211121121121211122221212121121112111112112112111111111111111111111111111", "positions_angstrom": [[8.872, 4.565, 10.176], [3.304, 5.246, 10.068], [2.756, 6.425, 10.951], [10.055, 2.446, 9.23], [4.059, 4.326, 6.28], [10.076, 6.903, 8.072], [3.209, 9.073, 13.544], [8.199, 1.221, 12.825], [9.13, 8.247, 6.193], [6.52, 6.773, 8.035], [8.006, 0.011, 6.125], [4.9, 9.611, 10.83], [5.602, 4.932, 6.214], [1.937, 6.441, 5.972], [1.725, 7.37, 10.012], [5.473, 0.71, 6.863], [5.711, 6.185, 11.931], [7.048, 4.171, 8.267], [6.879, 7.281, 12.312], [9.766, 10.467, 7.978], [8.988, 0.38, 10.424], [5.564, 8.252, 10.152], [3.884, 10.26, 9.822], [3.186, 1.347, 9.772], [4.454, 2.108, 10.564], [9.554, 6.892, 12.033], [3.003, 5.303, 5.434], [2.064, 6.485, 7.598], [9.123, 0.228, 12.008], [5.708, 5.336, 13.368], [2.398, 2.865, 9.647], [4.176, 6.731, 11.758], [3.913, 1.186, 6.707], [8.255, 7.816, 11.649], [7.292, 4.192, 9.911], [3.125, 2.301, 15.668], [1.78, 5.939, 12.219], [9.46, 9.825, 6.488], [6.328, 5.285, 10.71], [7.665, 1.368, 8.32], [1.809, 9.397, 6.23], [8.108, 7.804, 10.036], [6.841, 5.403, 7.212], [6.835, 9.361, 8.239], [8.719, 9.2, 12.35], [10.318, 3.801, 10.021], [6.793, 7.977, 9.094], [0.389, 10.054, 5.704], [3.007, 0.001, 5.997], [5.842, 1.795, 11.247], [3.948, 2.685, 5.988], [2.525, 4.296, 9.03], [1.074, 7.456, 8.433], [0.328, 6.162, 5.667], [9.141, 1.09, 8.994], [9.542, 6.713, 6.545], [2.027, 2.185, 13.054], [3.537, 4.511, 7.761], [6.123, 0.174, 11.148], [6.993, 2.744, 10.573], [0.891, 4.723, 9.202], [3.166, 1.264, 8.152], [1.465, 8.93, 7.792], [0.326, 3.195, 11.455], [4.118, 9.298, 12.24], [2.218, 7.992, 5.468], [0.103, 0.668, 12.472], [7.091, 1.833, 13.776], [8.254, 5.712, 6.432], [1.908, 0.868, 10.747], [6.946, 0.243, 7.369], [1.098, 1.782, 11.772], [9.866, 8.829, 24.128], [2.862, 2.332, 22.56], [8.111, 4.736, 24.555], [8.114, 0.921, 23.04], [9.86, 2.334, 22.557], [4.613, 0.921, 23.043], [7.454, 3.594, 17.812], [8.113, 1.005, 20.846], [2.862, 7.579, 22.543], [1.114, 9.973, 24.56], [5.911, 2.395, 18.487], [8.117, 9.978, 24.561], [9.864, 5.052, 22.74], [6.364, 8.83, 24.132], [6.362, 10.306, 22.751], [1.115, 6.167, 23.023], [8.2, 6.027, 20.942], [7.569, 3.677, 19.84], [4.61, 9.977, 24.566], [8.537, 7.192, 17.932], [9.869, 7.58, 22.54], [2.864, 3.585, 24.141], [6.363, 3.588, 24.136], [8.111, 2.292, 24.512], [3.055, 2.599, 20.515], [9.862, 3.586, 24.139], [9.865, 10.306, 22.745], [4.9, 3.626, 20.59], [3.891, 10.171, 19.115], [6.32, 5.346, 20.259], [4.615, 2.29, 24.516], [8.918, 9.747, 16.502], [4.186, 9.258, 16.223], [1.114, 0.92, 23.039], [9.803, 7.026, 20.194], [4.566, 8.436, 18.16], [1.114, 7.531, 24.499], [10.019, 0.395, 20.229], [1.114, 4.73, 24.557], [6.583, 7.895, 18.028], [4.614, 0.999, 20.783], [3.149, 10.434, 14.469], [6.364, 5.053, 22.735], [8.116, 7.537, 24.494], [6.359, 2.332, 22.556], [2.865, 5.05, 22.743], [2.978, 7.523, 20.466], [8.114, 6.17, 23.021], [3.376, 4.164, 17.69], [4.615, 4.734, 24.557], [3.223, 1.64, 18.734], [2.863, 8.828, 24.131], [10.434, 5.796, 18.619], [6.386, 2.079, 20.43], [1.109, 2.287, 24.513], [2.394, 9.306, 19.931], [6.972, 9.819, 18.506], [6.782, 0.926, 15.038], [6.366, 7.583, 22.542], [1.147, 6.617, 20.908], [4.948, 0.478, 17.01], [0.69, 0.086, 15.343], [4.759, 8.844, 20.963], [8.03, 1.768, 17.329], [4.617, 7.536, 24.494], [3.826, 8.053, 14.639], [4.34, 2.47, 17.21], [2.864, 10.304, 22.747], [5.948, 3.832, 16.239], [4.59, 6.245, 20.949], [4.614, 6.169, 23.022], [0.463, 9.791, 17.093], [9.89, 8.946, 19.942], [6.759, 4.785, 14.823], [2.674, 6.617, 18.686], [10.486, 0.695, 18.399], [1.782, 3.991, 19.902], [6.25, 8.79, 16.225], [10.499, 3.769, 16.248], [0.906, 4.806, 16.587], [7.711, 3.336, 14.19], [9.237, 4.14, 16.754], [1.229, 1.182, 20.943], [0.371, 2.735, 15.5], [2.551, 9.813, 17.315], [0.42, 7.76, 16.838], [5.85, 8.08, 21.126], [7.337, 0.095, 16.759], [1.873, 5.029, 18.358], [1.656, 8.536, 13.195], [5.804, 2.158, 12.85], [0.562, 7.003, 13.13], [6.588, 7.616, 20.101], [9.759, 6.342, 16.766], [10.427, 6.386, 14.713], [7.891, 6.003, 15.574], [6.437, 5.574, 18.327], [1.769, 1.502, 14.764]]}, "structure_after_r2SCAN": {"cell_angstrom": [10.5, 10.5, 30.0], "elements": "O O Si O Si O Si O O O O Si O Si O O Si O O O O O O Si O O O O Si O O O Si Si Si O O Si O O Si O Si O O Si Si O O Si O Si Si O Si Si O O O O O O O O O O O Si O O Si Si Hf O O Hf O Hf Hf O O O O O O Hf O Hf O O O O O Hf Hf O Hf Hf O O Hf Hf O O Hf Hf Hf O O Hf O Hf O O O O O O Hf Hf O O O Hf O Hf O O O O O O O O O O O O Hf O O O Hf Hf O Ta O O O O B O O O O O O O B Ta Ta O O Ta O Ta O O O Ta", "tags": "11100011000100101010111111001111011110100100110001010000101110011011010122222211221222221121222212211121121121211122221212121121112111112112112111111111111111111111111111", "positions_angstrom": [[8.852, 4.566, 10.182], [3.261, 5.228, 10.087], [2.758, 6.44, 10.948], [10.055, 2.446, 9.23], [4.059, 4.326, 6.28], [10.076, 6.903, 8.072], [3.3, 9.183, 13.582], [8.168, 1.304, 12.773], [9.13, 8.247, 6.193], [6.52, 6.773, 8.035], [8.006, 0.011, 6.125], [4.912, 9.638, 10.821], [5.602, 4.932, 6.214], [1.937, 6.441, 5.972], [1.722, 7.38, 10.012], [5.473, 0.71, 6.863], [5.723, 6.239, 11.922], [7.048, 4.171, 8.267], [6.895, 7.336, 12.3], [9.766, 10.467, 7.978], [9.0, 0.383, 10.421], [5.564, 8.276, 10.144], [3.837, 10.255, 9.855], [3.153, 1.346, 9.775], [4.388, 2.109, 10.608], [9.587, 6.988, 12.048], [3.003, 5.303, 5.434], [2.064, 6.485, 7.598], [9.117, 0.293, 12.007], [5.727, 5.42, 13.373], [2.362, 2.863, 9.617], [4.187, 6.762, 11.724], [3.913, 1.186, 6.707], [8.274, 7.881, 11.65], [7.273, 4.216, 9.909], [3.436, 2.486, 15.586], [1.797, 6.013, 12.248], [9.46, 9.825, 6.488], [6.338, 5.336, 10.702], [7.665, 1.368, 8.32], [1.809, 9.397, 6.23], [8.115, 7.84, 10.037], [6.841, 5.403, 7.212], [6.835, 9.361, 8.239], [8.709, 9.27, 12.371], [10.299, 3.814, 10.007], [6.793, 7.977, 9.094], [0.389, 10.054, 5.704], [3.007, 0.001, 5.997], [5.801, 1.83, 11.257], [3.948, 2.685, 5.988], [2.5, 4.299, 9.015], [1.074, 7.456, 8.433], [0.328, 6.162, 5.667], [9.141, 1.09, 8.994], [9.542, 6.713, 6.545], [2.074, 2.272, 13.004], [3.537, 4.511, 7.761], [6.119, 0.224, 11.112], [6.933, 2.783, 10.57], [0.869, 4.73, 9.176], [3.166, 1.264, 8.152], [1.465, 8.93, 7.792], [0.312, 3.244, 11.453], [4.212, 9.326, 12.273], [2.218, 7.992, 5.468], [0.081, 0.75, 12.495], [7.114, 1.962, 13.749], [8.254, 5.712, 6.432], [1.864, 0.887, 10.75], [6.946, 0.243, 7.369], [1.085, 1.834, 11.773], [10.127, 9.076, 24.148], [3.123, 2.579, 22.579], [8.372, 4.983, 24.575], [8.376, 1.169, 23.06], [10.121, 2.581, 22.576], [4.874, 1.169, 23.063], [7.653, 3.827, 17.791], [8.369, 1.25, 20.867], [3.123, 7.827, 22.563], [1.375, 10.221, 24.58], [6.126, 2.624, 18.501], [8.378, 10.225, 24.581], [10.125, 5.3, 22.76], [6.626, 9.078, 24.152], [6.624, 10.554, 22.77], [1.376, 6.414, 23.043], [8.465, 6.251, 20.962], [7.811, 3.914, 19.813], [4.872, 10.224, 24.585], [8.732, 7.396, 17.917], [10.13, 7.827, 22.56], [3.125, 3.832, 24.161], [6.624, 3.836, 24.156], [8.373, 2.539, 24.532], [3.272, 2.82, 20.523], [10.123, 3.833, 24.158], [10.126, 10.554, 22.764], [5.154, 3.862, 20.617], [4.191, 10.402, 19.145], [6.571, 5.575, 20.277], [4.876, 2.537, 24.536], [9.113, 9.957, 16.487], [4.35, 9.437, 16.254], [1.375, 1.168, 23.058], [10.06, 7.256, 20.218], [4.777, 8.625, 18.21], [1.375, 7.778, 24.518], [10.272, 0.63, 20.259], [1.375, 4.977, 24.576], [6.787, 8.103, 18.04], [4.876, 1.236, 20.807], [3.299, 10.583, 14.454], [6.625, 5.3, 22.755], [8.378, 7.785, 24.514], [6.62, 2.58, 22.576], [3.127, 5.297, 22.762], [3.236, 7.761, 20.473], [8.376, 6.418, 23.041], [3.537, 4.323, 17.699], [4.876, 4.981, 24.577], [3.446, 1.837, 18.768], [3.124, 9.076, 24.151], [10.656, 6.032, 18.646], [6.632, 2.33, 20.438], [1.37, 2.534, 24.533], [2.672, 9.546, 19.96], [7.179, 10.043, 18.512], [6.862, 1.103, 15.064], [6.627, 7.83, 22.562], [1.402, 6.87, 20.927], [5.114, 0.652, 17.089], [0.893, 0.343, 15.408], [5.036, 9.09, 20.994], [8.207, 1.997, 17.28], [4.878, 7.784, 24.514], [3.91, 8.197, 14.713], [4.541, 2.662, 17.214], [3.125, 10.552, 22.767], [6.106, 4.029, 16.254], [4.848, 6.496, 20.972], [4.875, 6.416, 23.041], [0.665, 10.018, 17.133], [10.166, 9.175, 19.92], [6.867, 4.946, 14.793], [2.921, 6.819, 18.702], [10.692, 0.944, 18.428], [2.003, 4.221, 19.944], [6.427, 8.982, 16.247], [10.746, 4.005, 16.268], [1.124, 5.066, 16.608], [7.75, 3.464, 14.125], [9.476, 4.336, 16.772], [1.492, 1.427, 20.958], [0.651, 2.98, 15.526], [2.732, 9.985, 17.338], [0.606, 7.981, 16.835], [6.113, 8.312, 21.146], [7.536, 0.307, 16.757], [2.08, 5.251, 18.388], [1.748, 8.664, 13.216], [5.783, 2.205, 12.862], [0.624, 7.151, 13.114], [6.846, 7.84, 20.121], [9.961, 6.555, 16.761], [10.555, 6.548, 14.728], [8.05, 6.112, 15.564], [6.62, 5.809, 18.346], [1.999, 1.71, 14.765]]}, "run_times": ["melt and quench of 2 cells with the learned potential PET-MAD, 64 runs (170 atoms): 2,229 to 7,857 s each on 4 vCPUs (AMD EPYC, Intel Xeon).", "r²SCAN relaxation, 128 runs (170 atoms): 117 to 1,176 s each on 16 vCPUs (AMD EPYC, Intel Xeon).", "HSE06 single point, 4 runs (170 atoms): 427 to 1,407 s each on 16 vCPUs (AMD EPYC, Intel Xeon)."]}